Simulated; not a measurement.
{"formula": "Rb2Pt2Cd", "space_group": "R-3m", "property": "electric field gradients and quadrupole couplings", "method": {"name": "r²SCAN+rVV10", "program": "dft", "known_error": "These runs use's own PAW data, which differ from the ground state's."}, "notes": ["The gradients are for atoms at rest. Vzz is the tensor's principal value of largest size. A coupling is the size of eQVzz/h, for the isotope's tabulated quadrupole moment Q (Stone, IAEA, INDC(NDS)-0833, 2021).", "Spin–orbit coupling is left out, which can move the gradients at and beside Pt. In our tests it moved some heavy elements' by next to nothing, and Bi's in Bi₂Se₃ by over half.", "We haven't compared a gradient at Pt with measurement, so the known error doesn't cover it."], "caution": "Some of these results are doubtful; see the notes after them.", "values": {"sites": {"Rb": {"Vzz_1e21_V_per_m2": -4.2, "asymmetry": 0.0, "isotope": "87Rb", "quadrupole_coupling_size_MHz": 13.6, "highest_NQR_line_MHz": 6.78}, "Pt": {"Vzz_1e21_V_per_m2": 18.8, "asymmetry": 0.0, "Vzz_axis": "along c"}, "Cd": {"Vzz_1e21_V_per_m2": 22.3, "asymmetry": 0.0}}}, "structure": {"cell": {"a": 4.662, "c": 31.445}, "sites": [["Rb", "6c", 0, 0, 0.4244], ["Pt", "6c", 0, 0, 0.3265], ["Cd", "3a", 0, 0, 0]], "relaxed_in": "r²SCAN+rVV10", "starting_structure": "a calculated one from the Alexandria database"}, "ground_state": {"method": "r²SCAN+rVV10", "program": "dft", "energy_above_hull_meV_per_atom": 74, "magnetic_order": "none"}, "notes_on_the_results": {"notes": ["By Löwdin's projections in the DFT code, Pt's d orbitals hold 9.35 electrons, and dxy + dx²−y² − (dxz + dyz)/2 − dz² is −0.24, with z along the axis of Vzz. These counts move charge from anions to cations, so they compare only between sites with like neighbours, and to about 0.03 electron. A positive imbalance makes Vzz more positive, but uneven p orbitals, which aren't counted, often outweigh it.", "The gradient at Pt is what is left of large parts that cancel.", "At Rb and Cd, a coarser mesh of k-points may change the gradient by up to a quarter, or by 0.04 × 10²¹ V/m² where it is small."]}, "run_times": {"this_property": ["r²SCAN+rVV10 single point with electric field gradients (5 atoms, 2,700 k-points): 65 s on 4 vCPUs (Intel Xeon).", "r²SCAN+rVV10 single point with electric field gradients on a coarser k-mesh as a check (5 atoms, 968 k-points): 50 s on 4 vCPUs (Intel Xeon).", "r²SCAN+rVV10 single point (5 atoms, 578 k-points): 40 s on 4 vCPUs (Intel Xeon).", "Together these used 10 vCPU-minutes."]}}